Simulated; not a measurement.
{"series": "On fluorinated rutile SnO₂(110), with 9.3 F per nm², one Sn atom takes one Me₂amd after another", "what_changes": "their number", "about": "These values are gathered from the members' own records, and the series may have further members that aren't given here. A pair of members is compared in the methods that have both. The methods disagree on it if two put it in opposite orders, each by more than any stated margin, and it's otherwise too close to tell if one is within that margin. Signs are counted likewise. A percentage is null where the mean size is within the margin. Agreement between methods doesn't show that they're right.", "quantities": [{"quantity": "the energy to take up the last ligand from its acid, in eV", "methods_and_checks": ["A model of a step in thermal atomic layer etching. Materials and reagents are varied systematically, so this pair needn't be a known or workable etch. Each value is the energy of its equation's right side less the left, so a large positive one is a very unfavourable step. What isn't in square brackets is a gas. Each gas is the one written molecule, though some would condense or form dimers, as those of Al and Ga do strongly. Plane-wave PAW DFT, with no zero-point terms. Learned potentials proposed the structures, r²SCAN+rVV10 converged them, and any other method is a single point on those. RPBE has no dispersion term, so can put a state that dispersion binds, as it does a large adsorbed molecule, far too high. This sort missed our check against the temperatures at which chlorosilanes and TiCl₄ begin to etch fluoride powders, which tests only an order. Over 17 cases, the energy of an atom's whole removal from one flat face in r²SCAN+rVV10 put 28 of 38 like pairs (74%) in the measured order, where the mark was 75% and chance gives 50%. Those cases rest on seven slabs, and no other ligand or sort of surface was tested. With two or more ligands on the atom, one search alone can miss a far lower form. "], "members": [{"member": "1", "note": "[surface] + H(Me₂amd) → [Sn with 1 Me₂amd] + HF. Me₂amd is N,N'-dimethylacetamidinate. Its own record lists a doubt.", "r²SCAN+rVV10": -0.25, "HSE06-D3(BJ)": -0.28, "rev-vdW-DF2": -0.21, "RPBE": 1.05}, {"member": "2", "note": "[Sn with 1 Me₂amd] + H(Me₂amd) → [Sn with 2 Me₂amd] + HF. With 2 Me₂amd, 2 of the surface's own O have changed site. That state's energy includes this, on which the methods can differ much. With 2 Me₂amd, the Sn atom has moved 2.2 Å from its site, and is already partly removed. Me₂amd is N,N'-dimethylacetamidinate. By a learned potential, the surface with 2 Me₂amd on its Sn atom and 2 F fewer is metastable by about 1.1 eV. Its own record lists a doubt.", "r²SCAN+rVV10": 0.46, "HSE06-D3(BJ)": 0.26, "rev-vdW-DF2": 0.15, "RPBE": 0.45}, {"member": "3", "note": "[Sn with 2 Me₂amd] + H(Me₂amd) → [Sn with 3 Me₂amd] + HF. With 2 Me₂amd, 2 of the surface's own O have changed site. That state's energy includes this, on which the methods can differ much. With 2 Me₂amd, the Sn atom has moved 2.2 Å from its site, and is already partly removed. With 3 Me₂amd, 2 of the surface's own O have changed site. That state's energy includes this, on which the methods can differ much. With 3 Me₂amd, the Sn atom has moved 4.2 Å from its site, and is already partly removed. Me₂amd is N,N'-dimethylacetamidinate. By a learned potential, the surface with 3 Me₂amd on its Sn atom and 3 F fewer is metastable by about 1.9 eV. Its own record lists a doubt.", "r²SCAN+rVV10": 1.23, "HSE06-D3(BJ)": 1.12, "rev-vdW-DF2": 1.07, "RPBE": 1.85}], "agreement": {"margin": 0.03, "all methods but RPBE": {"on_each_member's_sign": {"agree": 3, "disagree": 0}, "on_each_pair's_order": {"agree": 3, "disagree": 0}}, "all methods": {"on_each_member's_sign": {"agree": 2, "disagree": 1}, "on_each_pair's_order": {"agree": 2, "disagree": 1}}, "HSE06-D3(BJ) against r²SCAN+rVV10": {"on_each_member's_sign": {"agree": 3, "disagree": 0}, "on_each_pair's_order": {"agree": 3, "disagree": 0}, "mean_difference": -0.113, "mean_absolute_difference_as_percent_of_the_mean_size": 17.5, "mean_absolute_difference_in_changes_between_members_as_percent_of_their_mean_size": 11.5}, "rev-vdW-DF2 against r²SCAN+rVV10": {"on_each_member's_sign": {"agree": 3, "disagree": 0}, "on_each_pair's_order": {"agree": 3, "disagree": 0}, "mean_difference": -0.143, "mean_absolute_difference_as_percent_of_the_mean_size": 26.3, "mean_absolute_difference_in_changes_between_members_as_percent_of_their_mean_size": 23.6}, "RPBE against r²SCAN+rVV10": {"on_each_member's_sign": {"agree": 2, "disagree": 1}, "on_each_pair's_order": {"agree": 2, "disagree": 1}, "mean_difference": 0.637, "mean_absolute_difference_as_percent_of_the_mean_size": 99.5, "mean_absolute_difference_in_changes_between_members_as_percent_of_their_mean_size": 88.5}}}, {"quantity": "the energy for the atom to leave with its ligands, in eV", "methods_and_checks": ["A model of a step in thermal atomic layer etching. Materials and reagents are varied systematically, so this pair needn't be a known or workable etch. Each value is the energy of its equation's right side less the left, so a large positive one is a very unfavourable step. What isn't in square brackets is a gas. Each gas is the one written molecule, though some would condense or form dimers, as those of Al and Ga do strongly. Plane-wave PAW DFT, with no zero-point terms. Learned potentials proposed the structures, r²SCAN+rVV10 converged them, and any other method is a single point on those. RPBE has no dispersion term, so can put a state that dispersion binds, as it does a large adsorbed molecule, far too high. This sort missed our check against the temperatures at which chlorosilanes and TiCl₄ begin to etch fluoride powders, which tests only an order. Over 17 cases, the energy of an atom's whole removal from one flat face in r²SCAN+rVV10 put 28 of 38 like pairs (74%) in the measured order, where the mark was 75% and chance gives 50%. Those cases rest on seven slabs, and no other ligand or sort of surface was tested. With two or more ligands on the atom, one search alone can miss a far lower form. "], "members": [{"member": "1", "note": "[Sn with 1 Me₂amd] → [vacancy] + SnF₃(Me₂amd). Its own record lists a doubt.", "r²SCAN+rVV10": 5.54, "HSE06-D3(BJ)": 5.31, "rev-vdW-DF2": 4.27, "RPBE": 1.21}, {"member": "2", "note": "[Sn with 2 Me₂amd] → [vacancy] + SnF₂(Me₂amd)₂. With 2 Me₂amd, 2 of the surface's own O have changed site. That state's energy includes this, on which the methods can differ much. With 2 Me₂amd, the Sn atom has moved 2.2 Å from its site, and is already partly removed. By a learned potential, the surface with 2 Me₂amd on its Sn atom and 2 F fewer is metastable by about 1.1 eV. Its own record lists a doubt.", "r²SCAN+rVV10": 5.0, "HSE06-D3(BJ)": 4.93, "rev-vdW-DF2": 4.05, "RPBE": 0.98}, {"member": "3", "note": "[Sn with 3 Me₂amd] → [vacancy] + SnF(Me₂amd)₃. With 3 Me₂amd, 2 of the surface's own O have changed site. That state's energy includes this, on which the methods can differ much. With 3 Me₂amd, the Sn atom has moved 4.2 Å from its site, and is already partly removed. By a learned potential, the surface with 3 Me₂amd on its Sn atom and 3 F fewer is metastable by about 1.9 eV. Its own record lists a doubt.", "r²SCAN+rVV10": 4.48, "HSE06-D3(BJ)": 4.46, "rev-vdW-DF2": 3.65, "RPBE": 0.22}], "agreement": {"margin": 0.03, "all methods but RPBE": {"on_each_member's_sign": {"agree": 3, "disagree": 0}, "on_each_pair's_order": {"agree": 3, "disagree": 0}}, "all methods": {"on_each_member's_sign": {"agree": 3, "disagree": 0}, "on_each_pair's_order": {"agree": 3, "disagree": 0}}, "HSE06-D3(BJ) against r²SCAN+rVV10": {"on_each_member's_sign": {"agree": 3, "disagree": 0}, "on_each_pair's_order": {"agree": 3, "disagree": 0}, "mean_difference": -0.107, "mean_absolute_difference_as_percent_of_the_mean_size": 2.1, "mean_absolute_difference_in_changes_between_members_as_percent_of_their_mean_size": 19.8}, "rev-vdW-DF2 against r²SCAN+rVV10": {"on_each_member's_sign": {"agree": 3, "disagree": 0}, "on_each_pair's_order": {"agree": 3, "disagree": 0}, "mean_difference": -1.02, "mean_absolute_difference_as_percent_of_the_mean_size": 20.3, "mean_absolute_difference_in_changes_between_members_as_percent_of_their_mean_size": 41.5}, "RPBE against r²SCAN+rVV10": {"on_each_member's_sign": {"agree": 3, "disagree": 0}, "on_each_pair's_order": {"agree": 3, "disagree": 0}, "mean_difference": -4.2, "mean_absolute_difference_as_percent_of_the_mean_size": 84.0, "mean_absolute_difference_in_changes_between_members_as_percent_of_their_mean_size": 29.2}}}, {"quantity": "the energy of the whole removal from this site, in eV", "methods_and_checks": ["A model of a step in thermal atomic layer etching. Materials and reagents are varied systematically, so this pair needn't be a known or workable etch. Each value is the energy of its equation's right side less the left, so a large positive one is a very unfavourable step. What isn't in square brackets is a gas. Each gas is the one written molecule, though some would condense or form dimers, as those of Al and Ga do strongly. Plane-wave PAW DFT, with no zero-point terms. Learned potentials proposed the structures, r²SCAN+rVV10 converged them, and any other method is a single point on those. RPBE has no dispersion term, so can put a state that dispersion binds, as it does a large adsorbed molecule, far too high. This sort missed our check against the temperatures at which chlorosilanes and TiCl₄ begin to etch fluoride powders, which tests only an order. Over 17 cases, the energy of an atom's whole removal from one flat face in r²SCAN+rVV10 put 28 of 38 like pairs (74%) in the measured order, where the mark was 75% and chance gives 50%. Those cases rest on seven slabs, and no other ligand or sort of surface was tested. With two or more ligands on the atom, one search alone can miss a far lower form. "], "members": [{"member": "1", "note": "[surface] + H(Me₂amd) → [vacancy] + SnF₃(Me₂amd) + HF. Its own record lists a doubt.", "r²SCAN+rVV10": 5.29, "HSE06-D3(BJ)": 5.03, "rev-vdW-DF2": 4.06, "RPBE": 2.27, "ωB97M-V": 5.34}, {"member": "2", "note": "[surface] + 2 H(Me₂amd) → [vacancy] + SnF₂(Me₂amd)₂ + 2 HF. Its own record lists a doubt.", "r²SCAN+rVV10": 5.2, "HSE06-D3(BJ)": 4.91, "rev-vdW-DF2": 3.99, "RPBE": 2.48, "ωB97M-V": 5.25}, {"member": "3", "note": "[surface] + 3 H(Me₂amd) → [vacancy] + SnF(Me₂amd)₃ + 3 HF. Its own record lists a doubt.", "r²SCAN+rVV10": 5.91, "HSE06-D3(BJ)": 5.56, "rev-vdW-DF2": 4.66, "RPBE": 3.57, "ωB97M-V": 5.91}], "agreement": {"margin": 0.03, "all methods but RPBE": {"on_each_member's_sign": {"agree": 3, "disagree": 0}, "on_each_pair's_order": {"agree": 3, "disagree": 0}}, "all methods": {"on_each_member's_sign": {"agree": 3, "disagree": 0}, "on_each_pair's_order": {"agree": 2, "disagree": 1}}, "HSE06-D3(BJ) against r²SCAN+rVV10": {"on_each_member's_sign": {"agree": 3, "disagree": 0}, "on_each_pair's_order": {"agree": 3, "disagree": 0}, "mean_difference": -0.3, "mean_absolute_difference_as_percent_of_the_mean_size": 5.5, "mean_absolute_difference_in_changes_between_members_as_percent_of_their_mean_size": 12.7}, "rev-vdW-DF2 against r²SCAN+rVV10": {"on_each_member's_sign": {"agree": 3, "disagree": 0}, "on_each_pair's_order": {"agree": 3, "disagree": 0}, "mean_difference": -1.23, "mean_absolute_difference_as_percent_of_the_mean_size": 22.5, "mean_absolute_difference_in_changes_between_members_as_percent_of_their_mean_size": 5.6}, "ωB97M-V against r²SCAN+rVV10": {"on_each_member's_sign": {"agree": 3, "disagree": 0}, "on_each_pair's_order": {"agree": 3, "disagree": 0}, "mean_difference": 0.0333, "mean_absolute_difference_as_percent_of_the_mean_size": 0.6, "mean_absolute_difference_in_changes_between_members_as_percent_of_their_mean_size": 7.0}, "RPBE against r²SCAN+rVV10": {"on_each_member's_sign": {"agree": 3, "disagree": 0}, "on_each_pair's_order": {"agree": 2, "disagree": 1}, "mean_difference": -2.69, "mean_absolute_difference_as_percent_of_the_mean_size": 49.3, "mean_absolute_difference_in_changes_between_members_as_percent_of_their_mean_size": 95.8}}}]}